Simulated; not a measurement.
{"material": "P6₃/mmc Hf(10-10) on Cmcm ScSi(001)", "family": "joints between two conductors", "design": {"substrate": "ScSi", "film": "Hf", "fit": 1}, "method": "One abrupt interface between two stoichiometric slabs in vacuum, at 0 K, with the film strained to the substrate. Indices are on the axes of each space group's standard setting. Each crystal was relaxed beforehand in r²SCAN+rVV10 in VASP. The learned potential PET-MAD ranked its faces and endings, and with D3 chose the arrangement, and but for magnetic metals and some other magnets set the film's thinning and inner displacements and each slab's far face, which DFT holds as they are. r²SCAN+rVV10 in our DFT code (PAW, 480 eV, dipole correction) relaxed up to 6 Å on each side of the interface, and the same atoms of each slab alone, for up to three pairs of endings. The values are those of the pair with the highest work of separation less the cost of its two cuts, which is the potential's less what the bare slabs gain in DFT.", "check_against_measurements": {"summary": "The works were compared with published values for 30 pairs. The 6 pairs of solid elements, whose values rest on estimated surface energies, were 0.27 J/m² off (root mean square), but the 24 of a metal on a carbide, nitride or boride, mostly measured as liquid drops and then raised by 28% (the median by which the solid metals' calculated surface energies exceed their liquids' measured surface tensions), were 1.3 J/m² too high on average, and their differences hardly beat predicting none (1.15 against 1.26 J/m²). The work functions of 41 faces, nearly all of elements, were 0.31 eV off, and 0.11 eV too low on average. Works between other compounds, and the distance, are unchecked. About a fifth of the library was added after this comparison: most of its magnets, ordered alloys and semimetals, every crystal of over 24 atoms, and those with Pr, Nd or a noble gas.", "properties": {"work of separation": {"bar": "missed, with an error in a change of 1.18 J/m², against a bar of 0.45 and 1.44 for predicting no change", "least_change_taken_as_resolved": "1.45 J/m²"}, "contact potential": {"bar": "missed, with an error in a change of 0.41 eV, against a bar of 0.30 and 0.82 for predicting no change", "least_change_taken_as_resolved": "0.45 eV"}}}, "warnings": ["Nothing tests how far the two crystals would react in time, or whether this interface could be grown. Other faces, endings or oxygen contents can give very different values."], "caution": "Some of these results are doubtful; see the notes after them.", "substrate": {"formula": "ScSi", "space_group": "Cmcm", "lattice_lengths_A": [3.986, 9.885, 3.663], "face": "(001)", "cells_in_the_ending": 1, "outer_planes_before_relaxing": "ScSi, ScSi at 1.8 Å", "on_the_relaxed_bare_face": "each element's outermost atom lies at a depth of 0.0 Å for Si and 0.1 Å for Sc", "bare_work_function_eV": 3.73}, "film": {"formula": "Hf", "space_group": "P6_3/mmc", "lattice_lengths_A": [3.183, 3.183, 5.022], "face": "(10-10)", "cells_in_the_ending": 1, "outer_planes_before_relaxing": "Hf, Hf at 0.9 Å, Hf at 2.8 Å", "note": "The lattice lengths are the unstrained crystal's, and the bare levels the strained film's.", "bare_work_function_eV": 3.98}, "fit": "5 cells of Hf(10-10) on 4 of ScSi(001), with [2-423] along [100], in 78.8 Å² and 106 atoms; the film is strained by +1.2% and −2.6% in the plane and +0.9% along its normal", "values": {"work_of_separation_J_per_m2": 2.84, "shortest_distance_across_A": 2.6, "contact_potential_eV": 0.26}, "standard_errors": {}, "definitions": {"work_of_separation_J_per_m2": "The energy to part the interface into two relaxed slabs, with the film still strained.", "shortest_distance_across_A": "The shortest distance between an atom of the substrate and one of the film.", "contact_potential_eV": "The film's work function less the substrate's, on the bare faces that join."}, "search": ["the learned potential PET-MAD, with D3's dispersion, relaxed 32 placings, and has a work of separation of 3.07 J/m² for this one", "ScSi ends, before relaxing and in one cell of its face, in ScSi, ScSi at 1.8 Å", "Hf ends, before relaxing and in one cell of its face, in Hf, Hf at 0.9 Å, Hf at 2.8 Å"], "other_endings": [], "bonding": "shortest distance across 2.60 Å (Hf–Si, the film's atom first); contacts within 1.17 times their covalent radii and 0.7 Å of both atoms' shortest: Hf–Si 14.0 per nm² at 2.60–3.09 Å, Hf–Sc 12.7 per nm² at 2.86–3.47 Å", "structure": {"cell_A": [[7.972, 0.0, 0.0], [3.986, 9.885, 0.0], [0.0, 0.0, 38.4]], "symbols": "Sc Si Sc Si Sc Si Sc Si Sc Si Sc Si Sc Si Sc Si Sc Si Sc Si Sc Si Sc Si Sc Si Sc Si Sc Si Sc Si Sc Si Sc Si Sc Si Sc Si Sc Si Sc Si Sc Si Sc Si Sc Si Sc Si Sc Si Sc Si Hf Hf Hf Hf Hf Hf Hf Hf Hf Hf Hf Hf Hf Hf Hf Hf Hf Hf Hf Hf Hf Hf Hf Hf Hf Hf Hf Hf Hf Hf Hf Hf Hf Hf Hf Hf Hf Hf Hf Hf Hf Hf Hf Hf Hf Hf Hf Hf Hf Hf", "substrate_atoms": 56, "positions_from_the_learned_potential_A": [[1.99, 3.58, 6.82], [1.99, 0.59, 6.7], [3.99, 1.36, 8.57], [3.99, 4.14, 8.61], [1.99, 3.53, 10.44], [1.99, 0.77, 10.44], [3.99, 1.38, 12.25], [3.99, 4.15, 12.25], [1.98, 3.53, 14.07], [2.0, 0.78, 14.09], [3.99, 1.31, 15.95], [4.02, 4.05, 15.83], [2.0, 3.57, 17.57], [1.93, 0.68, 17.88], [3.99, 8.52, 6.82], [3.99, 5.54, 6.7], [5.98, 6.3, 8.57], [5.98, 9.08, 8.61], [3.99, 8.47, 10.44], [3.99, 5.71, 10.44], [5.98, 6.32, 12.25], [5.98, 9.09, 12.25], [3.99, 8.47, 14.08], [3.99, 5.71, 14.07], [5.98, 6.31, 15.88], [6.0, 9.07, 15.91], [3.98, 8.38, 17.5], [3.98, 5.49, 17.67], [5.98, 3.58, 6.82], [5.98, 0.59, 6.7], [7.97, 1.36, 8.57], [7.97, 4.14, 8.61], [5.98, 3.53, 10.44], [5.98, 0.77, 10.44], [7.97, 1.38, 12.25], [7.97, 4.15, 12.25], [5.99, 3.52, 14.04], [5.97, 0.77, 14.07], [7.98, 1.35, 15.91], [7.94, 4.13, 15.88], [6.0, 3.49, 17.79], [6.02, 0.69, 17.76], [7.97, 8.52, 6.82], [7.97, 5.54, 6.7], [9.97, 6.3, 8.57], [9.97, 9.08, 8.61], [7.97, 8.47, 10.44], [7.97, 5.71, 10.44], [9.96, 6.32, 12.25], [9.96, 9.09, 12.25], [7.96, 8.47, 14.06], [7.96, 5.71, 14.06], [9.94, 6.29, 15.88], [9.94, 9.06, 15.86], [7.99, 8.44, 17.77], [7.94, 5.73, 17.76], [7.72, 7.59, 31.7], [7.32, 4.62, 30.77], [8.91, 6.6, 29.02], [8.51, 3.63, 28.02], [7.72, 7.59, 26.23], [7.32, 4.62, 25.25], [8.9, 6.61, 23.46], [8.57, 3.61, 22.66], [7.95, 7.65, 20.84], [7.75, 4.73, 20.16], [6.92, 1.66, 31.7], [10.51, 8.58, 30.77], [8.12, 0.67, 29.02], [3.73, 7.59, 28.02], [6.92, 1.66, 26.23], [10.51, 8.58, 25.25], [8.12, 0.63, 23.2], [3.7, 7.48, 22.25], [6.48, 2.14, 20.79], [10.54, 9.17, 19.97], [10.11, 5.61, 31.7], [1.74, 2.65, 30.77], [3.33, 4.63, 29.02], [2.93, 1.65, 28.02], [10.11, 5.61, 26.23], [1.74, 2.65, 25.25], [3.34, 4.64, 23.46], [3.03, 1.65, 22.41], [10.23, 6.27, 19.5], [1.38, 2.33, 20.08], [5.32, 9.57, 31.7], [4.92, 6.6, 30.77], [6.52, 8.58, 29.02], [6.12, 5.61, 28.02], [5.33, 9.57, 26.23], [4.93, 6.6, 25.25], [6.49, 8.55, 23.46], [6.07, 5.59, 22.43], [5.56, 9.38, 20.56], [5.54, 6.56, 19.44], [4.53, 3.64, 31.7], [4.13, 0.67, 30.77], [5.73, 2.65, 29.02], [9.31, 9.56, 28.02], [4.53, 3.63, 26.23], [4.13, 0.67, 25.25], [5.74, 2.67, 23.56], [9.29, 9.63, 22.58], [4.01, 4.0, 20.39], [4.04, 1.11, 19.51]], "relaxed_positions_A": [[1.99, 3.58, 6.82], [1.99, 0.59, 6.7], [3.99, 1.36, 8.57], [3.99, 4.14, 8.61], [1.99, 3.53, 10.44], [1.99, 0.77, 10.44], [3.99, 1.38, 12.25], [3.99, 4.15, 12.25], [1.99, 3.56, 14.09], [2.0, 0.8, 14.11], [3.99, 1.32, 16.01], [4.03, 4.07, 15.88], [2.02, 3.58, 17.63], [1.93, 0.65, 17.95], [3.99, 8.52, 6.82], [3.99, 5.54, 6.7], [5.98, 6.3, 8.57], [5.98, 9.08, 8.61], [3.99, 8.47, 10.44], [3.99, 5.71, 10.44], [5.98, 6.32, 12.25], [5.98, 9.09, 12.25], [3.99, 8.5, 14.11], [4.0, 5.73, 14.09], [5.99, 6.31, 15.94], [5.98, 9.09, 15.96], [3.95, 8.35, 17.53], [3.98, 5.49, 17.75], [5.98, 3.58, 6.82], [5.98, 0.59, 6.7], [7.97, 1.36, 8.57], [7.97, 4.14, 8.61], [5.98, 3.53, 10.44], [5.98, 0.77, 10.44], [7.97, 1.38, 12.25], [7.97, 4.15, 12.25], [5.99, 3.56, 14.07], [5.98, 0.79, 14.09], [7.98, 1.36, 15.99], [7.94, 4.17, 15.93], [6.02, 3.49, 17.85], [6.02, 0.66, 17.83], [7.97, 8.52, 6.82], [7.97, 5.54, 6.7], [9.97, 6.3, 8.57], [9.97, 9.08, 8.61], [7.97, 8.47, 10.44], [7.97, 5.71, 10.44], [9.96, 6.32, 12.25], [9.96, 9.09, 12.25], [7.96, 8.51, 14.09], [7.97, 5.73, 14.07], [9.95, 6.3, 15.93], [9.94, 9.08, 15.89], [7.99, 8.44, 17.83], [7.98, 5.72, 17.81], [7.69, 7.62, 31.77], [7.29, 4.66, 30.84], [8.89, 6.63, 29.09], [8.49, 3.66, 28.08], [7.7, 7.62, 26.29], [7.3, 4.65, 25.31], [8.86, 6.62, 23.54], [8.58, 3.66, 22.71], [7.95, 7.65, 20.94], [7.72, 4.73, 20.21], [6.9, 1.69, 31.77], [10.48, 8.61, 30.84], [8.09, 0.7, 29.09], [3.71, 7.62, 28.08], [6.9, 1.69, 26.29], [10.49, 8.61, 25.31], [8.13, 0.65, 23.28], [3.66, 7.52, 22.36], [6.46, 2.15, 20.88], [10.56, 9.16, 20.04], [10.09, 5.65, 31.77], [1.71, 2.68, 30.84], [3.31, 4.66, 29.09], [2.91, 1.69, 28.08], [10.09, 5.64, 26.29], [1.72, 2.68, 25.31], [3.32, 4.65, 23.53], [3.01, 1.66, 22.46], [10.23, 6.24, 19.58], [1.34, 2.32, 20.1], [5.3, 9.6, 31.77], [4.9, 6.63, 30.84], [6.5, 8.61, 29.09], [6.1, 5.64, 28.08], [5.3, 9.6, 26.29], [4.91, 6.63, 25.31], [6.48, 8.56, 23.53], [6.03, 5.61, 22.5], [5.57, 9.36, 20.66], [5.58, 6.6, 19.47], [4.51, 3.67, 31.77], [4.11, 0.7, 30.84], [5.7, 2.68, 29.09], [9.29, 9.59, 28.08], [4.51, 3.67, 26.29], [4.11, 0.7, 25.31], [5.73, 2.69, 23.63], [9.27, 9.66, 22.67], [4.0, 3.98, 20.45], [4.04, 1.07, 19.59]], "largest_force_eV_per_A": 0.031}, "notes_on_the_results": {"warnings": ["The joined cell has rearranged, moving an atom of Hf in Hf by 1.3 Å, and another search could end elsewhere."]}, "run_times": ["structure search with the learned potential PET-MAD and D3 (106 atoms): 154 s on 16 vCPUs (AMD EPYC).", "r²SCAN+rVV10 relaxation of a slab in our DFT code, 3 runs (50 to 106 atoms): 64 to 499 s each on 16 vCPUs (Intel Xeon).", "r²SCAN+rVV10 single point of a slab in our DFT code, 3 runs (50 to 106 atoms): 67 to 478 s each on 16 vCPUs (Intel Xeon)."]}